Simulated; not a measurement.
{"formula": "Sc2Cu2Zn15", "space_group": "R-3m", "property": "plasma frequency and Fermi velocity", "method": {"name": "r²SCAN", "program": "The DFT code and BoltzTraP2 26.3.1", "known_error": "In our tests on 28 metals, its plasma frequencies missed the measured ones by 13% in the median and were mostly too high, most of all in the magnets Fe and FeSn, at 1.7 and 2.6 times the measured."}, "notes": ["BoltzTraP2 interpolated the bands from 4879 irreducible k-points. The sums over the Fermi surface are at 300 K, without spin–orbit coupling. The plasma frequency is Drude's, unscreened. All electrons are taken to have one mean free path λ, which isn't calculated. Correlations that make electrons heavier are left out."], "structure": {"cell": {"a": 8.668, "c": 12.803}, "sites": [["Sc", "6c", 0, 0, 0.3323], ["Cu", "6c", 0, 0, 0.1008], ["Zn", "9d", 0.5, 0, 0.5], ["Zn", "18f", 0.2955, 0, 0], ["Zn", "18h", 0.1631, 0.8369, 0.4842]], "relaxed_in": "r²SCAN", "starting_structure": "a calculated one from the Alexandria database"}, "values": {"plasma_frequency_eV": 4.09, "rms_fermi_velocity_1e5_m_per_s": 5.05, "resistivity_times_mean_free_path_1e-16_ohm_m2": 16.0, "lowest_plasma_frequency_eV": 3.83, "highest_plasma_frequency_eV": 4.55, "resistivity_times_mean_free_path_along_best_axis_1e-16_ohm_m2": 12.9, "resistivity_times_mean_free_path_along_worst_axis_1e-16_ohm_m2": 18.3}, "ground_state": {"method": "r²SCAN", "program": "dft", "energy_above_hull_meV_per_atom": 21, "magnetic_order": "none"}, "notes_on_the_results": {"notes": ["The plasma frequency is 3.83 eV in the ab plane and 4.55 along c, with a root mean square of 4.09. On their own k-mesh, these sums have 0.37 states per eV and atom at the Fermi level.", "The resistivity times λ is 18.3 × 10⁻¹⁶ Ω m² in the ab plane and 12.9 along c, with a harmonic mean of 16.0."]}, "run_times": {"this_property": ["r²SCAN single point with band energies, 15 runs (19 atoms, 175 k-points): from 10 s (bands at 44 k-points) to 93 s (bands at 1,220 k-points) on 16 vCPUs, summing to 14 min.", "BoltzTraP2, band interpolation and Boltzmann transport, 5 runs (19 atoms, 6 bands): from 3 s (44 irreducible k-points) to 23 s (1,794 irreducible k-points) on 4 vCPUs (AMD EPYC), summing to 43 s.", "BoltzTraP2, band interpolation and Boltzmann transport (19 atoms, 6 bands, 4,879 irreducible k-points): 1.9 min on 32 vCPUs (AMD EPYC).", "Together these used 4.8 vCPU-hours."]}}